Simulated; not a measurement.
{"material": "A free film of cubic (fluorite, Fm-3m) CeO2 with (100) faces, 6 layers of cations thick, at +2% biaxial strain, bare", "series": ["A free film of cubic (fluorite, Fm-3m) CeO2 with (100) faces, 6 layers of cations thick, bare. What changes is the strain."], "method": "Plane-wave PAW DFT in VASP 6.6.1, with static nuclei and a 600 eV cutoff, on a neutral periodic film of Ce12O24 with 14 Å of vacuum and a dipole correction. It was cut from the crystal's r²SCAN+rVV10 structure (indexed on a cell of 5.427, 5.427 and 5.427 Å at 90.0°, 90.0° and 90.0°), with a face of 5.535 × 5.535 Å at 90.0°. Energies are on a 2×2 k-mesh that is shifted off Γ. Levels are on a 2×2 one with Γ, which can miss a band's edge, and so are HSE06's energies, as differences from r²SCAN+rVV10's. One-shot HSE06 is HSE06's energy and levels on r²SCAN+rVV10's orbitals, without self-consistency. There is no vibrational energy, substrate or electrode. The learned potential PET-MAD, with an electrostatic term of ours, relaxed 188 arrangements of a face on 1 cut between the layers of cations, with the inside held, and then 34 whole films. It also relaxed 2 starts made from the forms that like films take at another thickness or strain, in a smaller cell or in a like compound. With steps from PET-MAD, r²SCAN+rVV10 relaxed 4 structures, and this is the lowest that keeps the phase. The others ended +0.06, +0.06 and +0.07 eV from it. No larger cell was searched, and no other phase unless this film or a like one fell into it. Every atom was free, with no symmetry. The other functionals' values are single points on that structure and on its crystal's. By our own marks, a film keeps its phase if at most a twentieth of its middle layers' bonds break, as few are new, and as vectors they lie within 0.35 Å of the crystal's on average. A bond that moves by over 1.2 Å counts as broken.", "known_errors": ["r²SCAN+rVV10's bare surface energies, as means over Wulff shapes, against 17 measured on oxides, nearly all by calorimetry on powders: 28% off on average (our mark is 25%), and 7 are too large in size; the changes between them are 79% off (mark 50%), and 37 of 49 go the right way. This missed our marks. The measurements disagree too: monoclinic ZrO2 has 3.45 J/m² by its heat of solution (Radha et al., 2009), and 1.93 by that of adsorbing water (Drazin and Castro, 2015).", "r²SCAN+rVV10's shifts of the outer atoms, against 18 from diffraction on TiO2, Al2O3, MgO and ZnO: 64% off on average (our mark is 40%), and 12 are too large in size; 16 of 18 have the right sign. This missed our marks.", "The crystals' ionisation energies in HSE06, one-shot or self-consistent, against 9 from photoemission on oxides and GaN: 7% off on average (our mark is 10%), and 3 are too large in size; the changes between them are 71% off (mark 50%), and 24 of 27 go the right way. This missed our marks.", "A search with twice the effort, from another seed, found a lower form, by over 0.02 J/m², in 0 of 40 bare films that keep their phase. The largest gain was 0.00 J/m², or 0% of their mean surface energy.", "The records give the forms so found, but a film with no such start may have missed as much.", "In PBEsol, Quantum ESPRESSO's energies for each area differ from VASP's by 1.1% on average, in 82 of our bare films.", "On average over the 20 of our bare CeO2 films that had both, one-shot HSE06 differs from self-consistent HSE06 by 1.1% in the energy for each area, -0.05 eV (-0.7%) in the ionisation energy and +1.02 eV (+32.1%) in the gap."], "thickness_at_the_crystal's_density_nm": 1.61, "r²SCAN+rVV10_phase": "Of the 48 bonds that its middle has as cut, it has broken 0, and it has made 0 new. As vectors they lie 0.13 Å from the crystal's. The coordination there is 7.8. So it keeps its phase.", "energies": {"about": "The film's energy over that of its crystal under the same strain, for the area of its two faces, so it's their mean.", "surface_energy_J_per_m2": {"r²SCAN+rVV10": 1.883, "r²SCAN": 1.646, "PBEsol": 1.605, "LDA": 1.868, "one-shot HSE06": 1.456, "HSE06": 1.478, "spread_as_percent_of_the_main_value": 23}, "the_compound's_usual_phase": "cubic (fluorite, Fm-3m)", "the_film's_energy_over_that_phase's_crystal_meV_per_cation": {"r²SCAN+rVV10": 640.1, "r²SCAN": 554.5, "PBEsol": 567.7, "LDA": 678.5, "one-shot HSE06": 531.5, "HSE06": 536.9}, "its_own_crystal's_part_of_that_meV_per_cation": {"r²SCAN+rVV10": 39.7, "r²SCAN": 29.8, "PBEsol": 56.0, "LDA": 83.3, "one-shot HSE06": 67.5, "HSE06": 65.7}}, "r²SCAN+rVV10_stress": {"about": "The film's stress beyond its crystal's, as the mean of its two faces. It's positive where a face would shrink, and x is along the cell's first axis.", "surface_stress_N_per_m": {"xx": 0.46, "yy": 0.46, "xy": 4.1}, "the_crystal's_own_GPa": {"xx": 7.78, "yy": 7.78, "xy": 0.0}}, "levels_eV": {"the_top's_vacuum_over_the_bottom's": {"r²SCAN+rVV10": 0.0, "r²SCAN": 0.0, "PBEsol": 0.0, "LDA": 0.0, "HSE06": 0.0}, "about_the_edges": "Against the vacuum beside each face. The film's own edges are its last filled and first empty levels, wherever in the film they lie. The crystal's edges are those of the bulk, placed by the mean potential at the middle layers' cations, so they leave out surface states and confinement.", "the_film's_own_edges": {"r²SCAN+rVV10": {"top": {"ionisation_energy": 7.11, "electron_affinity": 5.33}, "bottom": {"ionisation_energy": 7.11, "electron_affinity": 5.33}, "gap": 1.78}, "one-shot HSE06": {"top": {"ionisation_energy": 7.66, "electron_affinity": 3.6}, "bottom": {"ionisation_energy": 7.66, "electron_affinity": 3.6}, "gap": 4.06}, "HSE06": {"top": {"ionisation_energy": 7.78, "electron_affinity": 4.75}, "bottom": {"ionisation_energy": 7.79, "electron_affinity": 4.75}, "gap": 3.04}}, "the_crystal's_edges": {"r²SCAN+rVV10": {"top": {"ionisation_energy": 7.41, "electron_affinity": 5.39}, "bottom": {"ionisation_energy": 7.41, "electron_affinity": 5.39}, "gap": 2.02}, "one-shot HSE06": {"top": {"ionisation_energy": 7.93, "electron_affinity": 3.67}, "bottom": {"ionisation_energy": 7.93, "electron_affinity": 3.67}, "gap": 4.26}, "HSE06": {"top": {"ionisation_energy": 8.12, "electron_affinity": 4.83}, "bottom": {"ionisation_energy": 8.12, "electron_affinity": 4.83}, "gap": 3.3}}}, "r²SCAN+rVV10_structure": {"about": "Coordinations are Hoppe's effective ones, with their weighted bond lengths. An anion's charge is Bader's, with its hydrogens'. A face's anions are those down to 1.2 Å under its outer layer of cations.", "space_group_within_0.05_A": "P2_1/m", "its_cut_leaves_two_like_faces": true, "the_crystal": {"coordination": 8.0, "bond_A": 2.373, "bader_charge_e": 2.39, "anions": ["8 O on 4 cations at 2.37 Å, -1.19 e"]}, "layers_of_cations_from_the_top": {"coordination": [5.1, 7.4, 7.8, 7.8, 7.4, 5.1], "bond_A": [2.251, 2.355, 2.366, 2.366, 2.355, 2.251], "bader_charge_e": [2.33, 2.38, 2.38, 2.38, 2.38, 2.33]}, "spacings_between_them_A": [2.714, 2.696, 2.691, 2.696, 2.714], "their_changes_from_the_crystal's_percent": [1.2, 0.5, 0.3, 0.5, 1.2], "each_face's_anions_and_any_foreign_ones_inside": {"top": ["2 O on 2 cations at 2.20 Å, -1.12 e", "2 O on 4 cations at 2.39 Å, -1.23 e"], "bottom": ["2 O on 2 cations at 2.20 Å, -1.12 e", "2 O on 4 cations at 2.39 Å, -1.23 e"]}, "cell_A": [[5.535, 0.0, 0.0], [0.0, 5.535, 0.0], [0.0, 0.0, 29.5]], "fractional_positions": {"O": "0.7661 0.2661 0.7629; 0.2661 0.7661 0.7629; 0.2509 0.2506 0.6920; 0.7509 0.7506 0.6920; 0.7494 0.2491 0.6753; 0.2494 0.7491 0.6753; 0.7502 0.7498 0.5960; 0.2502 0.2498 0.5960; 0.7503 0.2499 0.5867; 0.2503 0.7499 0.5867; 0.2499 0.2496 0.5036; 0.7499 0.7496 0.5036; 0.7499 0.2496 0.4964; 0.2499 0.7496 0.4964; 0.7496 0.7493 0.4133; 0.2496 0.2492 0.4133; 0.7497 0.2493 0.4040; 0.2497 0.7493 0.4040; 0.2505 0.2501 0.3247; 0.7505 0.7501 0.3247; 0.7490 0.2487 0.3081; 0.2490 0.7487 0.3080; 0.2335 0.2333 0.2371; 0.7334 0.7333 0.2371", "Ce": "0.0006 0.5003 0.7290; 0.5006 0.0003 0.7290; 0.0001 0.9997 0.6370; 0.5001 0.4997 0.6370; 0.0001 0.4997 0.5456; 0.5001 0.9997 0.5456; 0.9998 0.9994 0.4544; 0.4998 0.4994 0.4544; 0.9998 0.4995 0.3630; 0.4998 0.9995 0.3630; 0.9994 0.9991 0.2710; 0.4994 0.4991 0.2710"}}, "run_times": ["a crystal's r²SCAN+rVV10 relaxation in VASP, with steps from PET-MAD, 2 runs (12 atoms): 324 to 352 s each on 16 vCPUs (AMD EPYC, Intel Xeon).", "a search of the faces with the learned potential PET-MAD, 2 runs (36 atoms): 110 to 150 s each on 16 vCPUs (AMD EPYC).", "a film's r²SCAN+rVV10 relaxation in VASP, with steps from PET-MAD, 6 runs (36 atoms): 614 to 2,464 s each on 16 vCPUs (AMD EPYC, Intel Xeon).", "relaxations with the learned potential PET-MAD (36 atoms): 29 s on 8 vCPUs (Intel Xeon).", "a film's single points in VASP, in r²SCAN+rVV10, r²SCAN, PBEsol and the LDA, with Bader's charges by critic2 (36 atoms): 947 s on 16 vCPUs (Intel Xeon).", "a film's one-shot HSE06 single point in VASP, after one in r²SCAN+rVV10 (36 atoms): 486 s on 16 vCPUs (AMD EPYC).", "a film's HSE06 single point in VASP, after one in r²SCAN+rVV10 (36 atoms): 3,553 s on 32 vCPUs (AMD EPYC).", "a crystal's single points in VASP, in r²SCAN+rVV10, r²SCAN, PBEsol and the LDA, with Bader's charges by critic2, 2 runs (12 atoms): 243 to 301 s each on 8 vCPUs (AMD EPYC).", "a crystal's one-shot HSE06 single point in VASP, after one in r²SCAN+rVV10, 3 runs (12 atoms): 154 to 158 s each on 8 vCPUs (AMD EPYC).", "a crystal's HSE06 single point in VASP, after one in r²SCAN+rVV10, 2 runs (12 atoms): 751 to 1,001 s each on 16 vCPUs (AMD EPYC, Intel Xeon).", "a crystal's single points in VASP, in r²SCAN+rVV10, r²SCAN, PBEsol and the LDA, with Bader's charges by critic2 (12 atoms): 230 s on 16 vCPUs (AMD EPYC).", "a crystal's HSE06 single point in VASP, after one in r²SCAN+rVV10 (12 atoms): 1,043 s on 32 vCPUs (AMD EPYC)."]}